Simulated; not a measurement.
{"formula": "La4Al2O9", "space_group": "P2_1/c", "property": "point defect", "of": {"defect": "interstitial O"}, "method": {"name": "r²SCAN supercell at one k-point, searched from several starting structures in PBEsol, relaxed in VASP, given its energies by single points in our DFT code, corrected for its size, and set against HSE06's band edges", "program": "VASP 6.6.1 for the supercells' structures, with our DFT code for their energies, our DFT code for the band edges and the permittivity, and pydefect 0.10.1 for the correction", "known_error": "This sort of defect wasn't checked systematically, but donors' levels deeper than 0.1 eV were 0.4 eV from measured ones on average, and anion vacancies' 0.6 eV; formation energies were 0.5 eV off for Schottky and Frenkel pairs, nearly all in halides, and a like calculation of neutral oxygen vacancies was 0.8 eV off. All those tests but the oxygen vacancies' had VASP's energies for the supercells, and not our DFT code's. The cells weren't relaxed again in our DFT code, which would usually change the energies only slightly. A capture's relaxation and emission peak are more sensitive to that."}, "notes": ["Charges from 0 to −2 were calculated, in a supercell of 120 atoms whose images lie 11.5 Å apart. There, at one mean-value k-point, away from Γ, VASP relaxed nine defect structures with PBEsol, and then, with r²SCAN, the best at each charge that the defect held. A relaxation stops, often at its first step in the second functional, once it is predicted to gain under 4 meV more in the first or 8 meV in the second, and that gain is counted. One that runs out of steps may have up to 50 meV left. The size correction (after Kumagai and Oba) uses a static permittivity of 13.2 to 17.8 by axis.", "The remaining notes are on the crystal's structure and ground state.", "The gap in r²SCAN is typically 20 to 30% too narrow, by our tests."], "caution": "Some of these results are doubtful; see the notes after them.", "values": {"host_band_gap_eV": 5.71, "stable_charges": [0, -2], "further_charges_may_be_stable": true, "transition_levels": [{"charges": "0/-2", "above_valence_band_eV": 2.55, "below_conduction_band_eV": 3.17}], "formation_energy_with_fermi_level_at_valence_band_top_eV": {"0": 1.5, "-1": 4.2, "-2": 6.61}, "formation_energy_with_fermi_level_in_mid_gap_eV": 0.89, "growth_for_these_energies": {"favours_the_defect": "most", "chemical_potentials_from_elements_at_0_K_eV": {"O": -1.1}, "in_equilibrium_with": ["the phases into which the crystal would decompose, in its place", "O₂ gas at 1000 K and 1 bar"]}, "opposite_growth": {"chemical_potentials_from_elements_at_0_K_eV": {"O": -5.63}, "in_equilibrium_with": ["the phases into which the crystal would decompose, in its place", "solid La₂O₃ from the Materials Project", "solid LaAlO₃ from the Materials Project", "solid LaAl₂ from the Materials Project"], "adds_to_formation_energy_eV": 4.53}, "capture_of_a_carrier": {"charge_before": 0, "captures": "electron", "zero_phonon_line_eV": 3.02, "relaxation_energy_eV": null, "mean_phonon_energy_meV": null, "huang_rhys_factor": null, "classical_barrier_to_nonradiative_capture_eV": null, "emission_peak_if_radiative_eV": null, "emission_width_at_300_K_eV": null}}, "structure": {"cell": {"a": 7.946, "b": 11.087, "c": 11.449, "beta": 109.82}, "sites": [["La", "4e", 0.0246, 0.0943, 0.2922], ["La", "4e", 0.1667, 0.6256, 0.5737], ["La", "4e", 0.3369, 0.1262, 0.9173], ["La", "4e", 0.4721, 0.5811, 0.188], ["Al", "4e", 0.1503, 0.1937, 0.6229], ["Al", "4e", 0.2721, 0.6957, 0.8689], ["O", "4e", 0.0633, 0.7392, 0.8778], ["O", "4e", 0.0703, 0.0079, 0.8981], ["O", "4e", 0.1374, 0.2284, 0.4708], ["O", "4e", 0.2029, 0.0445, 0.6748], ["O", "4e", 0.2694, 0.7172, 0.2388], ["O", "4e", 0.281, 0.2156, 0.2471], ["O", "4e", 0.279, 0.5443, 0.8268], ["O", "4e", 0.4146, 0.7336, 0.0172], ["O", "4e", 0.4252, 0, 0.1064]], "relaxed_in": "r²SCAN", "starting_structure": "a calculated one from the Materials Project"}, "ground_state": {"method": "r²SCAN", "program": "our DFT code", "energy_above_hull_meV_per_atom": 12, "magnetic_order": "none"}, "notes_on_the_results": {"notes": ["Aligned by the mean electrostatic potential, HSE06's valence-band top lies 0.71 eV below r²SCAN's, and its conduction-band bottom 0.25 eV above r²SCAN's, whose gap is 4.76 eV with the supercell's settings. Unless it is said below, a deep level stays put while those edges move, so its depth changes by that edge's shift.", "The formation energies and levels are from single points in our DFT code with r²SCAN, at the same k-point, on the structures that VASP relaxed: the perfect cell's and the defect's at charges of 0, −1 and −2. The elements' energies are our DFT code's too, as the chemical potentials are. The structures, the spins, the orbitals that decide which states count and the relaxation that follows a capture are VASP's. So are r²SCAN's own gap and band edges above.", "The level (0/−2) takes more than one electron at once (negative U), and there the charge −1 lies 0.14 eV higher.", "At a charge of −2, it has 1 Al at 1.89 Å and 2 La at 2.35 Å. At a charge of 0, it has 1 O at 1.49 Å.", "These energies put the crystal 12 meV per atom above its competing phases of other formulas, which is within the functional's error, so it is taken as level with them, which narrows the chemical potentials' range or fixes them. From its element at 0 K, whatever else that would form, it costs 1.10 eV less.", "At a charge of 0 the defect can capture an electron from the conduction-band bottom, which frees 3.02 eV. The energy that the atoms then give to phonons is uncertain, since before they move the captured carrier may lie partly in a band, so it isn't given, and nor is what follows from it. Any error in HSE06's gap passes into these energies. This capture is at the level (0/−1), 2.69 eV above the valence-band top and 3.02 eV below the conduction-band bottom. That isn't among the levels above, since the state at a charge of −1 misses being stable by 0.14 eV where it comes nearest. In that state, with one unpaired electron and 90% of the atoms' spin on two O, it has 1 Al at 1.88 Å, 1 O at 2.11 Å and 2 La at 2.44 to 2.54 Å.", "Much of the conduction-band bottom lies on La, whose 4f levels r²SCAN misplaces, so the defect's levels are less sure than usual. No run was made at a positive charge, since the search stops where PBEsol shows no level of the defect's own for more holes, so such a state isn't ruled out.", "O₂ is taken as no richer than at 1000 K and 1 bar, and all else is at 0 K. With the Fermi level less than 2.41 eV below the conduction-band bottom its energy is below zero, so it would form until it had pushed the Fermi level back.", "Each charge's spin was chosen at a k-point that splits degenerate levels, and in PBEsol unless another came close there, so a higher one may be the true one. Only its likeliest places were calculated, so a lower one may have been missed. Only the nearest neighbours are listed, so longer bonds may be left out. HSE06 often makes so wide a gap too narrow, by a few tenths of an eV or, in the widest, by over 2 eV, so levels may lie further from one edge or both than is given, and one just inside the true gap may be missed. The edges' error also passes into the formation energies of charged states, and of those with a shallow or localised carrier."]}, "run_times": {"this_property": ["Our DFT code, r²SCAN single point (60 atoms, 12 k-points): 15 s on 16 vCPUs (AMD EPYC).", "Our DFT code, HSE06 single point with band energies (60 atoms, 6 k-points, bands at 1 k-point): 7.9 min on 32 vCPUs (AMD EPYC).", "Our DFT code, r²SCAN single point with band energies (60 atoms, 24 k-points, bands at 4 k-points): 22 s on 16 vCPUs (AMD EPYC).", "Our DFT code, r²SCAN DFPT Γ-point phonons, permittivity and Born charges with their ground state (60 atoms, 12 k-points, further k-points of its own for the field's response): 6.8 min on 16 vCPUs (AMD EPYC).", "pydefect, finite-size charge corrections, 8 runs: 2 to 4 s each on 4 vCPUs, summing to 20 s.", "Our DFT code, r²SCAN single point, 4 runs (1 k-point): from 71 s (121 atoms) to 3.3 min (121 atoms, spin-polarised, charged cell) on 4 vCPUs (Intel Xeon), summing to 7.4 min.", "Its runs, timed or not, include those on the perfect crystal, and any on an element, but not those behind its hull of competing phases."]}}